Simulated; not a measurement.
{"formula": "LiUO2(PO4)", "space_group": "P-1", "property": "electric field gradients and quadrupole couplings", "method": {"name": "r²SCAN", "program": "dft", "known_error": "In our tests on 74 crystals, 83 quadrupole couplings of various elements lay typically 10% from the measured ones, and within 25% four times in five, though small ones can be far off."}, "notes": ["The gradients are for atoms at rest. Vzz is the tensor's principal value of largest size. A coupling is the size of eQVzz/h, for the isotope's tabulated quadrupole moment Q (Stone, IAEA, INDC(NDS)-0833, 2021). A site's number counts its element's sites in the structure's order. The gradients are calculated with harder PAW data than usual, which can change the gradients at elements other than U by about a tenth.", "Spin–orbit coupling is left out, which can move the gradients at and beside U. In our tests it moved some heavy elements' by next to nothing, and Bi's in Bi₂Se₃ by over half.", "The remaining notes are on the crystal's structure and ground state.", "Where empty 5f levels set the gap, that in r²SCAN can be far narrower than a hybrid functional's, and we haven't tested it against measurement.", "With spin–orbit coupling a gap in r²SCAN is usually too narrow, so it needn't be nearer the real one than the gap without."], "caution": "Some of these results are doubtful; see the notes after them.", "structure": {"cell": {"a": 5.019, "b": 9.908, "c": 10.949, "alpha": 64.56, "beta": 76.73, "gamma": 76.47}, "sites": [["Li", "2i", 0.0506, 0.3846, 0.2624], ["Li", "2i", 0.0593, 0.9089, 0.1991], ["U", "2i", 0.0052, 0.7228, 0.0163], ["U", "2i", 0.4898, 0.7931, 0.4809], ["P", "2i", 0.4241, 0.1084, 0.2358], ["P", "2i", 0.4402, 0.5864, 0.2786], ["O", "2i", 0.1566, 0.7674, 0.5836], ["O", "2i", 0.1741, 0.1861, 0.6186], ["O", "2i", 0.1996, 0.1077, 0.9721], ["O", "2i", 0.2172, 0.2458, 0.162], ["O", "2i", 0.2226, 0.556, 0.01], ["O", "2i", 0.2596, 0.4339, 0.7954], ["O", "2i", 0.2519, 0.7082, 0.176], ["O", "2i", 0.2849, 0.8813, 0.8486], ["O", "2i", 0.3301, 0.9591, 0.2658], ["O", "2i", 0.332, 0.4333, 0.3411], ["O", "2i", 0.4339, 0.0979, 0.3795], ["O", "2i", 0.4366, 0.64, 0.3906]], "relaxed_in": "r²SCAN", "starting_structure": "a calculated one from the Materials Project"}, "values": {"sites": {"Li1": {"Vzz_1e21_V_per_m2": 0.085, "asymmetry": 0.54, "isotope": "7Li", "quadrupole_coupling_size_MHz": 0.082, "highest_NQR_line_MHz": 0.043}, "Li2": {"Vzz_1e21_V_per_m2": 0.063, "asymmetry": 0.63, "isotope": "7Li", "quadrupole_coupling_size_MHz": 0.06, "highest_NQR_line_MHz": 0.032}, "U1": {"Vzz_1e21_V_per_m2": 99.7, "asymmetry": 0.35, "Vzz_axis": "towards a neighbouring O"}, "U2": {"Vzz_1e21_V_per_m2": 89.0, "asymmetry": 0.58, "Vzz_axis": "towards a neighbouring O"}, "P1": {"Vzz_1e21_V_per_m2": 1.15, "asymmetry": 0.66}, "P2": {"Vzz_1e21_V_per_m2": -0.79, "asymmetry": 0.39}, "O1": {"Vzz_1e21_V_per_m2": 1.38, "asymmetry": 0.7, "isotope": "17O", "quadrupole_coupling_size_MHz": 0.855, "highest_NQR_line_MHz": 0.238}, "O2": {"Vzz_1e21_V_per_m2": 1.3, "asymmetry": 0.58, "isotope": "17O", "quadrupole_coupling_size_MHz": 0.805, "highest_NQR_line_MHz": 0.228}, "O3": {"Vzz_1e21_V_per_m2": 0.48, "asymmetry": 0.94, "isotope": "17O", "quadrupole_coupling_size_MHz": 0.299, "highest_NQR_line_MHz": 0.08}, "O4": {"Vzz_1e21_V_per_m2": 8.01, "asymmetry": 0.41, "isotope": "17O", "quadrupole_coupling_size_MHz": 4.96, "highest_NQR_line_MHz": 1.44}, "O5": {"Vzz_1e21_V_per_m2": -0.46, "asymmetry": 0.55, "isotope": "17O", "quadrupole_coupling_size_MHz": 0.284, "highest_NQR_line_MHz": 0.081}, "O6": {"Vzz_1e21_V_per_m2": 8.83, "asymmetry": 0.25, "isotope": "17O", "quadrupole_coupling_size_MHz": 5.46, "highest_NQR_line_MHz": 1.62}, "O7": {"Vzz_1e21_V_per_m2": 8.98, "asymmetry": 0.12, "isotope": "17O", "quadrupole_coupling_size_MHz": 5.56, "highest_NQR_line_MHz": 1.66}, "O8": {"Vzz_1e21_V_per_m2": 8.79, "asymmetry": 0.11, "isotope": "17O", "quadrupole_coupling_size_MHz": 5.44, "highest_NQR_line_MHz": 1.63}, "O9": {"Vzz_1e21_V_per_m2": 7.62, "asymmetry": 0.65, "isotope": "17O", "quadrupole_coupling_size_MHz": 4.72, "highest_NQR_line_MHz": 1.32}, "O10": {"Vzz_1e21_V_per_m2": 8.87, "asymmetry": 0.47, "isotope": "17O", "quadrupole_coupling_size_MHz": 5.49, "highest_NQR_line_MHz": 1.58}, "O11": {"Vzz_1e21_V_per_m2": 8.11, "asymmetry": 0.68, "isotope": "17O", "quadrupole_coupling_size_MHz": 5.02, "highest_NQR_line_MHz": 1.4}, "O12": {"Vzz_1e21_V_per_m2": 9.24, "asymmetry": 0.21, "isotope": "17O", "quadrupole_coupling_size_MHz": 5.72, "highest_NQR_line_MHz": 1.7}}}, "ground_state": {"method": "r²SCAN", "program": "dft", "energy_above_hull_meV_per_atom": 5, "magnetic_order": "none"}, "notes_on_the_results": {"notes": ["Where the asymmetry is near 1, Vzz's sign and axis say little.", "The remaining notes are on the crystal's structure and ground state.", "Started from a learned potential's guess instead, DFT relaxes the crystal into another form, with space group P-1 and 15.60 Å³ per atom, which is 5 meV per atom lower.", "The crystal lies 5 meV per atom above another structure of this formula, one built by analogy with a form of LiUAsO₆, in space group P-1 too but 13% larger in volume."]}, "run_times": {"this_property": ["r²SCAN single point with electric field gradients (36 atoms, 84 k-points, 800 eV cutoff): 83 s on 16 vCPUs (AMD EPYC)."]}}